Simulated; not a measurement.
{"formula": "In3Ti2Cl9", "space_group": "Cmc2_1", "property": "magnetic ground state among collinear orders", "method": {"name": "r²SCAN+U+rVV10 (U = 1.4 eV on Ti)", "program": "dft", "known_error": "On oxides and halides with a U in our tests, it told rightly whether a magnet has a net moment or is an antiferromagnet in 158 of 184, missed measured ordered moments by 0.3 μB on average, and gave an order to 10 of 11 that really have none. Its competing phases and elements may have used any of our builds. Put on one zero, their energies agreed within 0.13 meV per atom in nine of ten, but about one magnetic run in fifty ended in another state."}, "notes": ["The moments are spins alone, and a site's is that within a sphere whose radius is about 0.4 of its atom's shortest bond.", "A label such as Ti1 counts that element's sites, in the structure's order.", "In our tests on five chlorides and bromides, the gap in r²SCAN with a U was up to 1.5 eV too narrow.", "A U can give moments to a compound with one d electron that really has none, as it does the metal SrVO₃, and VO₂, whose ions really pair.", "With a U, an order of the d orbitals can distort a crystal far more than it really does."], "caution": "Some of these results are doubtful; see the notes after them.", "values": {"magnetic_order": "antiferromagnetic", "kind_of_order_is_decided_in_this_method": true, "net_moment_μB_per_formula_unit": 0.0, "site_moments_μB": {"Ti1": [0.79, -0.79], "Ti2": [0.79, -0.79]}, "list_of_orders_from_another_structure_or_filling": [{"order": "spins opposed in all of the Ti–Ti pairs at 3.23 Å and 1/3 at 6.78 Å", "energy_meV_per_magnetic_atom": -33}, {"order": "the ground state's order (spins opposed in all of the Ti–Ti pairs at 3.23 Å and 2/3 at 6.78 Å)", "energy_meV_per_magnetic_atom": -33}, {"order": "spins opposed in all of the Ti–Ti pairs at 3.23 Å and none at 6.78 Å", "energy_meV_per_magnetic_atom": -33}, {"order": "spins opposed in all of the Ti–Ti pairs at 3.23 Å and all at 6.78 Å", "energy_meV_per_magnetic_atom": -33}, {"order": "parallel spins", "energy_meV_per_magnetic_atom": 0}]}, "structure": {"cell": {"a": 7.002, "b": 12.052, "c": 17.373}, "sites": [["In", "4a", 0, 0.0073, 0], ["In", "4a", 0, 0.3004, 0.2928], ["In", "4a", 0, 0.319, 0.6674], ["Ti", "4a", 0, 0.3405, 0.8822], ["Ti", "4a", 0, 0.3409, 0.0647], ["Cl", "4a", 0, 0.1744, 0.1409], ["Cl", "4a", 0, 0.1763, 0.8051], ["Cl", "4a", 0, 0.4994, 0.4741], ["Cl", "8b", 0.2359, 0.2555, 0.9742], ["Cl", "8b", 0.2484, 0.0827, 0.6362], ["Cl", "8b", 0.2488, 0.084, 0.3105]], "relaxed_in": "r²SCAN+U+rVV10 (U = 1.4 eV on Ti)", "starting_structure": "a calculated one from the Materials Project"}, "ground_state": {"method": "r²SCAN+U+rVV10", "program": "dft", "energy_above_hull_meV_per_atom": 0}, "notes_on_the_results": {"notes": ["By their coarse meshes of k-points, the list's energies can be several meV off.", "The runs in the list of orders had another structure, spin state or filling of the orbitals than the ground state, so their energies don't measure the coupling of its spins.", "The crystal's relaxation began in space group P6_3mc with 28 atoms in the primitive cell, and didn't keep that symmetry.", "Spins are opposed in all of the Ti1–Ti2 pairs at 3.17 Å. The spins form alternating (011) layers, 1.4 to 1.8 Å apart. In the usual hexagonal axes of the undistorted crystal, they are (102) layers.", "This is the lowest state found from ten collinear starts. The list's distances and energies, per Ti, are from rougher runs with fewer k-points, on the structure to which parallel spins first relaxed. With the two compared states relaxed and with the full k-points, this state lies 17.1 meV per Ti below parallel spins. The list leaves out further states, from −16.3 up.", "Parallel spins gain 40 meV per Ti by a distortion that changes the crystal's symmetry, to which an opposed order led, and the comparison allows for that.", "The electrons with a U may settle in several states, and this is the lowest that a search found in this cell. The orbitals with a U have less symmetry than the starting structure, and the atoms were free to follow."]}}